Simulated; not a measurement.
{"material": "rutile TiO₂ with 2 Sc for Ti and 2 F for O in 8 formula units, in the lowest arrangement found, stress-free", "wanted": "its permittivity, soft modes and gap, as a capacitor's dielectric", "series": ["rutile TiO₂ with 2 M for Ti and 2 F for O in 8 formula units, in the lowest arrangement found, stress-free: M changes", "rutile TiO₂ with 2 Sc for Ti in 8 formula units, made neutral, in the lowest arrangement found, stress-free: what makes it neutral changes", "rutile TiO₂ with n times 1 Sc for Ti and 1 F for O, in the lowest arrangement found, stress-free: the share changes"], "method": "Plane-wave PAW DFT in VASP 6.6.1 (a patched build, r10 and r13), at 0 K and without spin, in a neutral periodic cell, Ti₆Sc₂O₁₄F₂. It has a cutoff of 600 eV, mostly the GW potentials, a correction for Pulay stress, and 16 k-points, moved a quarter of a step off Γ. The learned potential PET-MAD relaxed all 96 distinct arrangements of the added and missing atoms. It then searched for distortions from 222 shaken starts, and PBEsol relaxed its lowest 6 minima and went on from the lowest. The arrangements had two searches, of which the second and longer favoured symmetric ones, and replaced the first only if PBEsol put it 3 meV per formula unit lower. As the cell repeats, its added Sc atoms form endless rows of sites under 4.7 Å apart. Each functional relaxed the atoms and the lattice itself, and went on downhill wherever a vibration at Γ was unstable, alone or with a strain, whose stiffness was taken from the learned potential. So only distortions with this cell's period were tried. Force constants are by central differences: along all 69 directions in PBEsol, and along the soft and polar ones (13 in r²SCAN+rVV10 and 12 in the LDA) in the others, with PBEsol's between the rest. Optical permittivities and Born charges are by perturbation theory, which VASP doesn't have for meta-GGAs. So each permittivity that is labelled r²SCAN+rVV10 has that functional's structure and forces, but PBEsol's optical part and Born charges on that structure. For fields of 1 MV/cm, the atoms are relaxed at fixed strain under the field's forces on their zero-field Born charges, with the symmetry that the field leaves. Gaps are on a finer mesh through Γ. A hybrid's is for the r²SCAN+rVV10 structure, as PBEsol's gap there plus the hybrid's change from it on a coarse mesh. The dielectric-dependent hybrid is PBE0 with its share of exact exchange set to 1 over PBEsol's mean optical permittivity there.", "definitions": "Permittivities are relative and at fixed strain, for one domain with classical ions at 0 K, and have no part from moving walls, hopping defects or carriers. a, b and c are the conventional axes of the ideal rutile structure, as this cell deforms them. Where it shears them, values along a, b and c are along the three perpendicular directions that lie nearest to them. A mean is a third of the trace. A numerical range is for every force constant being 0.1 eV/Å² stiffer or softer, and a permittivity is given as over a value where a direction that carries a dipole is too flat to resolve. The permittivity between two fields is the change in electric displacement over the change in field, each applied to the relaxed cell. An axis's soft mode is the lowest transverse vibration that gives at least a tenth of the ions' permittivity along it, or else the one that gives most. Where several give about a tenth, a slight change in the forces can change which that is. A negative frequency is an imaginary one. A polar distortion is one that allows a polarisation which the ions on their ideal sites wouldn't, and may be only a dopant's off-centring. Shifts are from the nearest ideal sites, less the anions' mean shift. Their polarisation has no part from the electrons, and includes that of the atoms that move around a dopant or vacancy, which isn't ferroelectricity. Space groups hold within 0.012 Å, and coordinations are Hoppe's effective ones. A cell's framework is the bonds of the cations on Ti's sites, up to 1.3 times each one's mean length. The cell counts as its phase while it keeps most of the ideal framework's bonds, gains few others, and keeps roughly its shape, so it may be tilted, distorted, or rebuilt around a dopant.", "known_errors": ["Against measurements, where the first method is judged by marks that were set beforehand. In these checks alone, a cell with any polar distortion counts as having a 1/ε of 0, since none of the measured crystals is ferroelectric.", "1/ε of rutile, anatase, SnO₂ and GeO₂ at room temperature, in r²SCAN+rVV10, PBEsol and the LDA: 7 values are off by a mean 27%, 31% and 21%, or with signs −23%, −31% and −19% (mark 20%). That misses.", "1/ε of rutile, titanates and BaZrO₃ under 50 K, in r²SCAN+rVV10, PBEsol and the LDA: 6 values are off by a mean 32%, 49% and 31%, or with signs −27%, −49% and −2.7% (mark 20%). That misses.", "1/ε between undoped oxides or their axes, in r²SCAN+rVV10, PBEsol and the LDA: 20 changes are off by 23%, 24% and 26% of their mean size (mark 50%); the sign is right in 20, 20 and 20 of 20 (mark 80%). That passes. Scored again afterwards, with each polar cell's own permittivity: 20 changes are off by 24%, 26% and 26% of their mean size; the sign is right in 20, 19 and 20 of 20.", "1/ε with doping or alloying, in rutile, perovskites and MgO, where Al in rutile has only a sign, in r²SCAN+rVV10, PBEsol and the LDA: 7 changes are off by 132%, 122% and 136% of their mean size (mark 50%); the sign is right in 8, 5 and 7 of 10 (mark 80%). That misses. Scored again afterwards, with each polar cell's own permittivity: 7 changes are off by 62%, 72% and 63% of their mean size; the sign is right in 8, 6 and 7 of 10.", "SrTiO₃'s permittivity between ±1 MV/cm at room temperature, from a fit that is probably extrapolated, and which of two directions in rutile a field lowers more, in r²SCAN+rVV10, PBEsol and the LDA: 1 value is off by 39%, 54% and 17%, or with signs 39%, 54% and 17% (mark 30%); the sign is right in 1, 1 and 1 of 1 (mark 100%). That misses.", "Undoped oxides' soft modes at room temperature, in r²SCAN+rVV10, PBEsol and the LDA: 11 values are off by a mean 17%, 27% and 15%, or with signs −14%, −27% and −9% (mark 15%). That misses.", "Undoped oxides' lattice constants at room temperature, in r²SCAN+rVV10, PBEsol and the LDA: 12 values are off by a mean 0.2%, 0.3% and 1.2%, or with signs −0.2%, −0.3% and −1.2% (mark 0.5%). That passes.", "Undoped oxides' optical permittivity, which for the first method is PBEsol's on its structure, in r²SCAN+rVV10, PBEsol and the LDA: 7 values are off by a mean 15%, 16% and 15%, or with signs 15%, 16% and 15% (mark 10%). That misses.", "Undoped oxides' gaps, mostly optical ones, in HSE06, the dielectric-dependent hybrid, r²SCAN+rVV10, PBEsol and the LDA: 18 values are off by a mean 8%, 6%, 29%, 42% and 40%, or with signs −2.6%, 3.0%, −29%, −42% and −40% (mark 10%); 11 changes are off by 38%, 20%, 38%, 48% and 43% of their mean size (mark 50%); the sign is right in 10, 11, 10, 9 and 10 of 11 (mark 80%). That passes.", "Undoped rutile TiO₂ is much too soft here. Its permittivity in r²SCAN+rVV10 is about 270 along a and 440 along c, against a measured 90 and 167 at room temperature, and 115 and 251 at 4 K (Samara and Peercy). So it probably turns polar too readily with strain or dopants. In PBEsol even the stress-free crystal distorts, by its vibration at (½, ½, ¼), which the real one doesn't.", "A ferroelectric cell's permittivity is that of one frozen domain. So a dopant or strain that makes it more polar can lower it here, and yet raise it at room temperature, by bringing the Curie point nearer. No such permittivity has a check against measurements.", "A finer k-mesh moved a soft mode's force constant by up to 0.1 eV/Å² in rutile, anatase and SrTiO₃, which is about 3% of a permittivity of 100, and 30% of one of 1,000. Equivalent axes can differ by as much. Four cases were repeated whole on finer meshes, which moved their gaps by under 1%.", "In the first 63 repeats in Quantum ESPRESSO, with other potentials, PBEsol's 1/ε differed by a median 3%. Soft crystals differed more: KTaO₃'s permittivity was about 330 here and 2,500 there, and BaO's 109 and 75.", "A doped cell is one arrangement, and not an average over them. So the arrangement, and the cell's shape, can decide the sign of a change, and of a trend with the share.", "The learned potential slightly favours polar forms. Of the first 135 cells that were searched again from another seed, two ended lower, by 1 and 4 meV per formula unit. "], "doubts": ["Some of these results are doubtful; see the notes after them."], "static_permittivity_along_a_b_c": {"r²SCAN+rVV10": [72.7, 71.3, 46.4], "PBEsol": [75.8, 71.7, 49.9], "LDA": [65.2, 65.3, 45.4]}, "mean_static_permittivity": {"r²SCAN+rVV10": 63.5, "PBEsol": 65.8, "LDA": 58.6}, "principal_static_permittivities": {"r²SCAN+rVV10": [43.2, 71.4, 75.9], "PBEsol": [45.3, 73.5, 78.7], "LDA": [44.1, 65.5, 66.2]}, "optical_permittivity_along_a_b_c": {"PBEsol on the r²SCAN+rVV10 structure": [5.8, 5.78, 6.63], "PBEsol": [5.75, 5.73, 6.58], "LDA": [5.88, 5.87, 6.7]}, "along a (the most polarisable axis in PBEsol)": {"static_permittivity's_numerical_range": {"r²SCAN+rVV10": [69.8, 76.1], "PBEsol": [72.5, 79.7], "LDA": [62.9, 67.7]}, "permittivity_between_fields_of_±1_MV_per_cm": {"r²SCAN+rVV10": 74.2, "PBEsol": 76.7, "LDA": 65.3}, "polarisation_gained_in_each_field_uC_per_cm2": {"r²SCAN+rVV10": [6.14, 6.83], "PBEsol": [6.44, 6.96], "LDA": [5.53, 5.85]}, "energy_stored_in_each_field_J_per_cm3": {"r²SCAN+rVV10": [3.02, 3.49], "PBEsol": [3.17, 3.54], "LDA": [2.74, 2.95]}}, "soft_mode_along_a_b_c_per_cm": {"r²SCAN+rVV10": [88, 88, 266], "PBEsol": [85, 95, 203], "LDA": [96, 91, 269]}, "its_share_of_the_ions'_permittivity": {"r²SCAN+rVV10": [0.15, 0.12, 0.31], "PBEsol": [0.21, 0.35, 0.11], "LDA": [0.2, 0.19, 0.4]}, "the_cell's_lowest_and_highest_optical_vibration_per_cm": {"PBEsol": [85, 808]}, "gap_eV": {"r²SCAN+rVV10": 2.69, "PBEsol": 2.34, "LDA": 2.29, "HSE06": 3.9, "dielectric-dependent hybrid": 3.84}, "dielectric-dependent_hybrid's_share_of_exact_exchange": 0.165, "space_group": {"r²SCAN+rVV10": "P1, whose arrangement is itself polar", "PBEsol": "P1, whose arrangement is itself polar", "LDA": "P1, whose arrangement is itself polar"}, "a_b_c_A": {"r²SCAN+rVV10": [4.639, 4.642, 3.027], "PBEsol": [4.648, 4.65, 3.018], "LDA": [4.599, 4.602, 2.995]}, "angles_deg": {"r²SCAN+rVV10": [89.7, 89.9, 89.7], "PBEsol": [89.7, 89.9, 89.7], "LDA": [89.7, 90.0, 89.8]}, "volume_per_formula_unit_A3": {"r²SCAN+rVV10": 32.6, "PBEsol": 32.61, "LDA": 31.69}, "mean_polar_shift_of_Ti_along_a_b_c_A": {"r²SCAN+rVV10": [-0.026, 0.022, 0.103], "PBEsol": [-0.026, 0.022, 0.112], "LDA": [-0.029, 0.017, 0.1]}, "polarisation_of_the_ions'_shifts_by_formal_charges_uC_per_cm2": {"r²SCAN+rVV10": 15.6, "PBEsol": 17.0, "LDA": 15.6}, "what_explains_them_in_r²SCAN+rVV10": {"by_element": {"Sc": {"mean_bond_A": 2.061, "shortest_bond_A": 1.973, "coordination": 5.9, "largest_shift_A": 0.1, "mean_PBEsol_born_charge_along_a_b_c_e": [4.09, 4.1, 4.98]}, "Ti": {"mean_bond_A": 1.94, "shortest_bond_A": 1.791, "coordination": 5.5, "largest_shift_A": 0.25, "mean_PBEsol_born_charge_along_a_b_c_e": [5.6, 5.56, 6.55]}, "O": {"largest_shift_A": 0.15, "mean_PBEsol_born_charge_along_a_b_c_e": [-2.75, -2.75, -3.27]}, "F": {"largest_shift_A": 0.1, "mean_PBEsol_born_charge_along_a_b_c_e": [-1.63, -1.57, -1.76]}}, "framework's_bonds": {"ideal": 48, "lost": 0, "new": 0}, "valence_edge": {"over_the_mean_potential_at_the_oxygen_cores_eV": 122.51, "elements'_shares": {"O": 0.96}}, "conduction_edge": {"over_the_mean_potential_at_the_oxygen_cores_eV": 125.2, "elements'_shares": {"Ti": 0.94, "O": 0.05}}}, "changes": {"from": "rutile TiO₂, stress-free", "1000 over the mean static permittivity": {"r²SCAN+rVV10": 12.7, "PBEsol": 13.1, "LDA": 13.0, "methods_agree_on_the_sign": "yes"}, "the permittivity between fields of ±1 MV/cm along the most polarisable axis": {"r²SCAN+rVV10": -229.8, "PBEsol": -338.3, "LDA": -206.7, "methods_agree_on_the_sign": "yes"}, "the gap, in eV": {"r²SCAN+rVV10": 0.48, "PBEsol": 0.47, "LDA": 0.45, "HSE06": 0.5, "dielectric-dependent hybrid": 0.84, "methods_agree_on_the_sign": "yes"}}, "r²SCAN+rVV10_structure": {"cell_A": [[4.65, 4.653, 0.014], [4.629, -4.632, -0.01], [-4.642, -0.026, -6.057]], "fractional_positions": {"Sc": "0.3792 0.8944 0.7573; 0.5134 0.4996 0.0101", "Ti": "0.1249 0.5959 0.2195; 0.8616 0.3768 0.7362; 0.2376 0.2157 0.4791; 0.6353 0.1221 0.2510; 0.0045 0.0028 0.9894; 0.7172 0.7470 0.4961", "O": "0.3646 0.1822 0.7319; 0.4361 0.7410 0.4873; 0.1244 0.3195 0.2495; 0.1249 0.9246 0.2522; 0.1915 0.4981 0.9969; 0.8779 0.0709 0.7544; 0.8787 0.6861 0.7558; 0.5569 0.2580 0.5097; 0.9503 0.2568 0.5078; 0.6385 0.4377 0.2742; 0.3113 0.0112 0.0220; 0.7089 0.0109 0.0207; 0.6387 0.8380 0.2748; 0.8148 0.4995 0.9957", "F": "0.3661 0.5699 0.7380; 0.0426 0.7412 0.4902"}}, "notes_on_the_results": {"doubts": ["In r²SCAN+rVV10, PBEsol and the LDA the cell is polar, so its permittivity may be a frozen ferroelectric's, and far from that at room temperature."]}, "run_times": ["a search with the learned potential PET-MAD, 3 runs (24 atoms): 98 to 174 s each on 16 vCPUs (AMD EPYC, Intel Xeon).", "a search with the learned potential PET-MAD, 3 runs (24 atoms): 135 to 148 s each on 32 vCPUs (Intel Xeon).", "PBEsol relaxation in VASP, 22 runs (24 atoms): 79 to 448 s each on 16 vCPUs (AMD EPYC, Intel Xeon).", "PBEsol forces on displaced atoms in VASP, 14 runs (24 atoms): 600 to 1,646 s each on 16 vCPUs (AMD EPYC, Intel Xeon).", "r²SCAN+rVV10 relaxation in VASP, 3 runs (24 atoms): 443 to 1,173 s each on 16 vCPUs (AMD EPYC, Intel Xeon).", "PBEsol permittivity and Born charges by perturbation theory in VASP, 3 runs (24 atoms): 918 to 1,259 s each on 16 vCPUs (AMD EPYC, Intel Xeon).", "r²SCAN+rVV10 forces on displaced atoms in VASP, 11 runs (24 atoms): 437 to 1,439 s each on 16 vCPUs (AMD EPYC, Intel Xeon).", "LDA relaxation in VASP, 3 runs (24 atoms): 153 to 323 s each on 16 vCPUs (AMD EPYC, Intel Xeon).", "LDA forces on displaced atoms in VASP, 6 runs (24 atoms): 87 to 1,006 s each on 16 vCPUs (AMD EPYC, Intel Xeon).", "r²SCAN+rVV10 relaxation under constant forces in VASP, 3 runs (24 atoms): 1,067 to 1,960 s each on 16 vCPUs (AMD EPYC).", "r²SCAN+rVV10 levels on a fine mesh in VASP (24 atoms): 460 s on 16 vCPUs (Intel Xeon).", "PBEsol relaxation under constant forces in VASP, 2 runs (24 atoms): 397 to 545 s each on 16 vCPUs (AMD EPYC).", "PBEsol levels on a fine mesh in VASP, 4 runs (24 atoms): 231 to 296 s each on 16 vCPUs (AMD EPYC, Intel Xeon).", "LDA permittivity and Born charges by perturbation theory in VASP (24 atoms): 844 s on 16 vCPUs (AMD EPYC).", "LDA relaxation under constant forces in VASP, 2 runs (24 atoms): 322 to 331 s each on 16 vCPUs (AMD EPYC).", "LDA levels on a fine mesh in VASP (24 atoms): 212 s on 16 vCPUs (AMD EPYC).", "HSE06 single point in VASP, 3 runs (24 atoms): 591 to 808 s each on 32 vCPUs (AMD EPYC).", "dielectric-dependent hybrid single point in VASP (24 atoms): 535 s on 32 vCPUs (AMD EPYC)."]}